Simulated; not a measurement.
{"formula": "PbRu(PO4)2", "space_group": "C2/m", "property": "electric field gradients and quadrupole couplings", "method": {"name": "r²SCAN", "program": "dft", "known_error": "In our tests on 74 crystals, none a known magnet or with a U, 83 quadrupole couplings lay typically 10% from the measured ones, but small ones can be far off, and in four salts with nearly degenerate d orbitals Fe's Mössbauer splittings were mostly 1.6 to 3 times too large."}, "notes": ["The gradients are for atoms at rest. Vzz is the tensor's principal value of largest size. A coupling is the size of eQVzz/h, for the isotope's tabulated quadrupole moment Q (Stone, IAEA, INDC(NDS)-0833, 2021). A site's number counts its element's sites in the structure's order.", "Spin–orbit coupling is left out, which can move the gradients at and beside Pb. In our tests it moved some heavy elements' by next to nothing, and Bi's in Bi₂Se₃ by over half.", "We haven't compared a gradient at Pb with measurement, so the known error doesn't cover it.", "The gradients are those of the magnetic state, whose order, uneven filling of the orbitals or slight distortion can give a site a gradient or an asymmetry that the structure's symmetry forbids. Where it makes a site's atoms differ, the largest is given. An NQR line leaves out the hyperfine field of that order, which would split it.", "The remaining notes are on the crystal's structure and ground state.", "The magnetic orders were compared without spin–orbit coupling, which is strong on Ru, and can change which is lowest.", "r²SCAN can choose the wrong magnetic order, or give one to a crystal that really has none."], "caution": "The crystal's structure or ground state is in some doubt; see the notes after the results.", "values": {"sites": {"Pb": {"Vzz_1e21_V_per_m2": -19.4, "asymmetry": 0.36}, "Ru": {"Vzz_1e21_V_per_m2": -19.3, "asymmetry": 0.56, "isotope": "101Ru", "quadrupole_coupling_size_MHz": 214, "highest_NQR_line_MHz": 60.9}, "P": {"Vzz_1e21_V_per_m2": -2.84, "asymmetry": 0.15}, "O1": {"Vzz_1e21_V_per_m2": 10.9, "asymmetry": 0.26, "Vzz_axis": "at 16° to its shortest bond (to P)", "isotope": "17O", "quadrupole_coupling_size_MHz": 6.75, "highest_NQR_line_MHz": 2.0}, "O2": {"Vzz_1e21_V_per_m2": 7.74, "asymmetry": 0.25, "Vzz_axis": "towards a neighbouring P", "isotope": "17O", "quadrupole_coupling_size_MHz": 4.79, "highest_NQR_line_MHz": 1.42}, "O3": {"Vzz_1e21_V_per_m2": 10.0, "asymmetry": 0.44, "Vzz_axis": "at 19° to its shortest bond (to P)", "isotope": "17O", "quadrupole_coupling_size_MHz": 6.21, "highest_NQR_line_MHz": 1.8}}}, "structure": {"cell": {"a": 8.007, "b": 5.231, "c": 7.479, "beta": 93.98}, "sites": [["Pb", "2a", 0, 0, 0], ["Ru", "2c", 0, 0, 0.5], ["P", "4i", 0.3682, 0, 0.7107], ["O", "4i", 0.2408, 0, 0.5472], ["O", "4i", 0.3025, 0, 0.8947], ["O", "8j", 0.02, 0.2573, 0.3046]], "relaxed_in": "r²SCAN", "starting_structure": "a calculated one from the Open Quantum Materials Database"}, "ground_state": {"method": "r²SCAN", "program": "dft", "energy_above_hull_meV_per_atom": 4, "magnetic_order": "antiferromagnetic"}, "notes_on_the_results": {"notes": ["By Löwdin's projections, O1's p orbital along the axis of Vzz holds 1.51 electrons, and the two across it 1.76 each on average; O2's p orbital along the axis of Vzz holds 1.56 electrons, and the two across it 1.76 each on average; O3's p orbital along the axis of Vzz holds 1.52 electrons, and the two across it 1.76 each on average. These counts move charge from anions to cations, so they compare only between sites with like neighbours, and to about 0.03 electron. In our tests such counts followed large changes of a gradient, but not always those of about 10%.", "The remaining notes are on the crystal's structure and ground state.", "Without a U, the gap in r²SCAN of a compound with moments on an open d shell can be several times too narrow."]}, "run_times": {"this_property": ["r²SCAN single point with electric field gradients (24 atoms, 128 k-points, spin-polarised): 31 s on 16 vCPUs (AMD EPYC).", "r²SCAN single point (24 atoms, 128 k-points, spin-polarised): 84 s on 16 vCPUs (Intel Xeon).", "Together these used 31 vCPU-minutes."]}}